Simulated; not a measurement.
{"formula": "ZnVTeO6", "space_group": "C2/c", "property": "magnetic ground state among collinear orders", "method": {"name": "r²SCAN", "program": "dft", "known_error": "On insulators without a U in our tests, it told rightly whether a magnet has a net moment or is an antiferromagnet in 124 of 135, missed measured ordered moments by 0.4 μB on average, and gave an order to 9 of 22 that really have none. Its competing phases and elements may have used any of our builds. Put on one zero, their energies agreed within 0.13 meV per atom in nine of ten, but about one magnetic run in fifty ended in another state."}, "notes": ["The moments are spins alone, and a site's is that within a sphere whose radius is about 0.4 of its atom's shortest bond.", "The values with spin–orbit coupling rest on a further run, with no atom moved and the spins started along c. All the others leave it out."], "caution": "Some of these results are doubtful; see the notes after them.", "structure": {"cell": {"a": 4.942, "b": 8.933, "c": 8.965, "beta": 90.82}, "sites": [["Zn", "4a", 0, 0, 0], ["V", "4e", 0, 0.3339, 0.25], ["Te", "4e", 0, 0.6566, 0.25], ["O", "8f", 0.145, 0.492, 0.1342], ["O", "8f", 0.1772, 0.1669, 0.1314], ["O", "8f", 0.1828, 0.1892, 0.6363]], "relaxed_in": "r²SCAN", "starting_structure": "a calculated one from the Alexandria database"}, "values": {"magnetic_order": "ferromagnetic", "kind_of_order_is_decided_in_this_method": false, "net_moment_μB_per_formula_unit": 1.0, "magnetisation_T": 0.12, "site_moments_μB": {"V": 0.77}, "with_spin_orbit": {"sizes_of_spin_moments_μB": {"V": 0.77}, "net_spin_moment_μB_per_formula_unit": 1.0}, "without_it_on_the_same_k_points": {"sizes_of_spin_moments_μB": {"V": 0.77}, "net_spin_moment_μB_per_formula_unit": 1.0}, "list_of_orders_from_another_structure_or_filling": [{"order": "parallel spins", "energy_meV_per_magnetic_atom": 0}, {"order": "spins opposed in none of the V–V pairs at 4.94 Å, none at 5.10 Å and all at 5.30 Å", "energy_meV_per_magnetic_atom": 0.5}, {"order": "spins opposed in all of the V–V pairs at 4.94 Å, half at 5.10 Å and none at 5.30 Å", "energy_meV_per_magnetic_atom": 5.7}, {"order": "spins opposed in all of the V–V pairs at 4.94 Å, half at 5.10 Å and all at 5.30 Å", "energy_meV_per_magnetic_atom": 5.7}]}, "ground_state": {"method": "r²SCAN", "program": "dft", "energy_above_hull_meV_per_atom": 87}, "notes_on_the_results": {"notes": ["By their coarse meshes of k-points, the list's energies can be several meV off.", "The runs in the list of orders had another structure, spin state or filling of the orbitals than the ground state, so their energies don't measure the coupling of its spins.", "The crystal's relaxation began in space group P-31c with 18 atoms in the primitive cell, and didn't keep that symmetry.", "The magnetic order is undecided, since the lowest states are too close to rank with confidence. One of them has opposed spins and no net moment, and the values are for another.", "This is the lowest state found from 15 collinear starts. The list's distances and energies, per V, are from rougher runs with fewer k-points, on one structure close to the final one. With the two compared states relaxed and with the full k-points, the best other state lies 0.5 meV per V higher. The gap depends on the order: in r²SCAN and on the same k-points, another state, with opposed spins and no net moment, has a gap that is 0.06 eV wider. The list leaves out further states, from +10.7 up.", "The starting structure's symmetry leaves electrons in a partly filled degenerate level, so strains that split it were tried too, and led to this state.", "Parallel spins gain 146 meV per V on leaving the crystal's symmetry, under which the electrons share a degenerate level's orbitals equally. That comes from filling some of those orbitals rather than others, together with the distortion, and mostly from the filling if the atoms hardly move.", "Without a U, the gap in r²SCAN of a compound with moments on an open d shell can be several times too narrow."]}}